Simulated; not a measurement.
{"property": "capture of carriers at a defect's level", "host": "rock-salt MgO", "formula": "MgO", "space_group": "Fm-3m", "defect": "Hf on a site of Mg", "symbol": "Hf_Mg", "level": "(+1/0)", "series": ["Capture at the levels of Hf_Mg in rock-salt MgO", "Capture at the (+1/0) level of Hf_Mg in rock-salt MgO, alone and with a neighbouring defect", "Capture at the (+1/0) level of defects on a site of Mg in rock-salt MgO", "Capture at the (+1/0) level of Hf on a cation's site, in several hosts"], "method": "Every value is calculated by DFT, and not measured, in our plane-wave PAW DFT code. Each is under its method's name: the screened hybrid HSE06; DD-r²SCAN, which is r²SCAN with a share of 1/ε∞ = 0.333 of unscreened exact exchange; the middle-range hybrid HISS; or plain r²SCAN, whose gap is too narrow. The cell has 160 sites, on r²SCAN's lattice, with one mean-value k-point and smooth cutoffs centred on 510 eV (HSE06 and HISS) and 540 eV (DD-r²SCAN and r²SCAN). Each charge's start came from a search of many sites, shapes and spins in r²SCAN and HSE06. HSE06 relaxed those starts. To find two states that a downhill path joins, one charge's structure is then given the other charge and relaxed. Each method relaxed both states at those spins, and followed each along the line through the minima, with closed shells kept unpolarised. Lower electronic states were searched for at both minima's structures, and not at the other points. The points take a looser SCF tolerance than the default, which moved a test's energy by under 0.2 meV. Where the carrier leaves its orbital on the defect, the difference of the two curves is extended as a straight line. Levels have Kumagai and Oba's correction (Phys. Rev. B 89, 195205), and count from that method's own band edges. The ions beyond the cell are added, as a second vibration that a point charge displaces, to the relaxation energies, Huang–Rhys factors, light, barriers and cross-sections. Cross-sections follow Alkauskas, Yan and Van de Walle (Phys. Rev. B 90, 075202), on each method's anharmonic curves. All take HSE06's electron–phonon coupling with the bands within 26 meV of the edge, uncorrected for the cell's charge, and a point charge's Sommerfeld factor at HSE06's harmonic mean mass. That analysis is by our own code. There is no spin–orbit coupling, dispersion term, vibrational entropy or narrowing of the gap by vibrations.", "lab_check": {"result": "This kind missed most of the marks that were set before it was compared with measurements. Only its levels passed. The figures are HSE06's, mostly for Si, Ge and GaN, and no gate oxide or silicon nitride was checked.", "levels": "Passed in HSE06 and DD-r²SCAN, and missed in the other two. 55 of 57 were found, and missed by 0.13 eV on average (10% of the gap), and by up to 0.67. DD-r²SCAN's missed by 0.13, HISS's by 0.18 and r²SCAN's by 0.28. Differences within a host missed by 0.14 eV, which is 90% of their mean size, though those over 0.2 eV had the right sign in 93% of pairs. The only three in oxides (Ga₂O₃ and ZnO) were all about 0.4 eV too shallow (34 to 71% of their depth). HSE06's gaps of GaN and AlN are 8% too narrow, and the other hybrids' 5 to 16% too wide. Oxides' gaps may be further off.", "relaxation_energies": "Missed. 20 were too large by 0.17 eV on average (53% of the measured mean), as an offset and not a factor, and the other hybrids' were larger still. In GaN about 0.07 eV of that comes from how the measured ones are defined. Changes within a host were good to 28%, and those over 0.1 eV had the right sign in 96% of pairs. Ten phonon energies were 37% too low, largely as they leave out the ions beyond the cell.", "light": "Missed. All 16 energies were too low, by 0.45 eV on average (17%; DD-r²SCAN's missed by 12% and HISS's by 11%) and by up to 1.3 in ZnO, though changes over 0.2 eV within a host all had the right sign. Ten widths in GaN were within 11% on average, but their order was unreliable.", "cross_sections": "Missed badly. 30 of 44 got a value. The 16 that release under three times their relaxation energy were off by a median factor of 10, and by up to 10⁵. The other 14 were off by a median factor of about 6,000, and by up to 10¹⁰ or more, nearly all too low, as were all 7 at attractive centres.", "barriers": "Missed. The cross-sections' own had a value for only 11, which missed by 0.02 eV on average, or as much as their size. Of the 16 classical barriers on the curves, 8 were under 0.1 eV, and the rest were 0.12 to 2.3 eV. So a high barrier or a small cross-section here doesn't show that the real capture is slow."}, "known_error": "A random sample, of 69 levels of 25 defects, was repeated in HSE06 in a cell about twice as large, at one k-point. In gaps over 2 eV the levels moved by 0.3% of the gap on average, the relaxation energies by 1.5% of their mean and the barriers by 5% of theirs. In narrower gaps those were 1.3%, 7% and 27%, the last mostly in a few cases. Cross-sections typically moved under twofold, but at worst by over 10⁵ (in Ge). By the later, fuller set of those repeats, about one in nine distances between the minima, and one in seven Huang–Rhys factors, moved by 10% or more. Searching 26 crossings in all coordinates changed their barriers by about 20% of their mean, and lowered 5 by over 0.1 eV. In a small cell, VASP's HSE06 repeated 172 sums of the two relaxation energies to 0.3% of their mean in the wider gaps, and to 0.5% in the narrower. In one more it ended in another electronic state, and was 55% higher. A barrier that rests on an extended curve is rough. Searching 47 defects again, with three times the random moves, found a state that was over 0.1 eV lower at 5 of their 154 stable charges (3%), all in oxides.", "definitions": "Q is the mass-weighted distance along the straight line from the higher charge's minimum (x = 0) to the lower's (x = 1). A charge's relaxation energy is its energy at the other's structure above its own minimum. Its phonon energy is from the cell's curvature along Q about that minimum, and its Huang–Rhys factor counts the phonons in its relaxation. A barrier on the curves is the least classical energy at which the two states meet, with the carrier at its band's edge. Tunnelling or a crossing off the line can make a real activation energy far lower, and a repulsive centre's field adds to it. Marcus's is (released − λ)²/4λ, for the mean relaxation energy λ, where the two are within twofold. A capture is inverted if it releases more than the final charge's relaxation energy. Light's energies are vertical ones, between the level and that band's edge. They're given where they lie in the gap and both charges keep the carrier on the defect, and don't show that it glows. A width is at half height, for a Gaussian. It takes one vibration along the line for all those in the cell, and so is narrower than they would give wherever soft and stiff ones both take part. A cross-section is for direct capture by many phonons alone, into one final structure, and is the coefficient over √(3kT/m), with the density-of-states mass. It leaves out capture through excited or hydrogen-like states, other vibrations, Auger capture and light, so a real one can be far larger. The carrier is taken to be in its band, though many oxides trap holes by themselves. A host's atom between the sites, with an empty site beside it, has sometimes just swung aside by about 1 Å, with its bonds whole. A small v is a vacancy.", "notes_with_values_in_HSE06_unless_they_name_another_method": ["Some of these results are doubtful; see the notes after them."], "band_gap_eV": {"HSE06": 6.54, "DD-r²SCAN": 8.62, "HISS": 7.81, "r²SCAN": 5.69}, "level_above_valence_band_eV": {"HSE06": 6.36, "DD-r²SCAN": 7.51, "HISS": 7.11, "r²SCAN": 5.52}, "distance_between_the_minima_u½Å": {"HSE06": 1.3, "DD-r²SCAN": 1.31, "HISS": 1.12, "r²SCAN": 1.44}, "longest_move_of_an_atom_Å": {"HSE06": 0.11, "DD-r²SCAN": 0.11, "HISS": 0.11, "r²SCAN": 0.11}, "part_of_each_relaxation_energy_from_ions_beyond_the_cell_eV": 0.42, "states": [{"charge": 1, "net_spin_μB": 1, "structure_in_HSE06": "One Hf lies on a 6-fold site of Mg, with 6 O at 2.09 to 2.18 Å.", "relaxation_energy_eV": {"HSE06": 1.26, "DD-r²SCAN": 1.32, "HISS": 1.3, "r²SCAN": 1.21}, "phonon_energy_meV": {"HSE06": 65, "DD-r²SCAN": 67, "HISS": 78, "r²SCAN": 56}, "Huang_Rhys_factor": {"HSE06": 18.0, "DD-r²SCAN": 18.0, "HISS": 16.0, "r²SCAN": 19.0}}, {"charge": 0, "net_spin_μB": 2, "structure_in_HSE06": "One Hf lies on a 6-fold site of Mg, with 6 O at 2.20 to 2.26 Å.", "relaxation_is_a_rough_one_from_an_extended_curve_in": "HSE06, HISS and r²SCAN", "relaxation_energy_eV": {"HSE06": 1.25, "DD-r²SCAN": 1.32, "HISS": 1.31, "r²SCAN": 1.16}, "phonon_energy_meV": {"HSE06": 65, "DD-r²SCAN": 67, "HISS": 76, "r²SCAN": 58}, "Huang_Rhys_factor": {"HSE06": 18.0, "DD-r²SCAN": 18.0, "HISS": 16.0, "r²SCAN": 18.0}}], "electron_capture": {"reaction": "Hf_Mg(+1) + e⁻ → Hf_Mg(0)", "centre": "attractive", "energy_released_eV": {"HSE06": 0.18, "DD-r²SCAN": 1.11, "HISS": 0.7, "r²SCAN": 0.17}, "barrier_rests_on_an_extended_curve_in": "HSE06, HISS and r²SCAN", "barrier_on_the_curves_eV": {"DD-r²SCAN": 0.01, "HISS": 0.07}, "Marcus's_barrier_eV": {"HSE06": 0.23, "DD-r²SCAN": 0.01, "HISS": 0.07, "r²SCAN": 0.22}, "absorbed_light_that_frees_the_carrier_eV": {"HSE06": 1.44, "DD-r²SCAN": 2.42, "HISS": 2.01, "r²SCAN": 1.38}, "doubts_on_the_cross_section": "The coupling along the line is very weak, as it is where symmetry forbids it, so other vibrations, or a band just past the edge, may carry the capture. An attractive centre often captures much faster through its hydrogen-like states.", "direct_multiphonon_cross_section_at_300_K_cm²": {"HSE06": 7.6e-21, "DD-r²SCAN": 1.5e-17, "HISS": 1.8e-18, "r²SCAN": 1.3e-20}, "its_range_among_the_hybrids_in_decades": 3.3, "in_HSE06": {"coupling_eV_per_u½Å": 0.0012, "coupling_taken_at": "Hf_Mg(0)", "Sommerfeld_factor_at_300_K": 9.9, "coefficient_at_300_K_cm³_per_s": 1.5e-13, "cross_section_cm²": {"150 K": 2.6e-21, "450 K": 2.4e-20}, "its_activation_energy_near_300_K_eV": 0.07}}, "hole_capture": {"reaction": "Hf_Mg(0) + h⁺ → Hf_Mg(+1)", "centre": "neutral", "energy_released_eV": {"HSE06": 6.36, "DD-r²SCAN": 7.51, "HISS": 7.11, "r²SCAN": 5.52}, "barrier_rests_on_an_extended_curve_in": "HSE06, DD-r²SCAN and HISS", "barrier_on_the_curves_eV": {"HSE06": "over 2.5", "DD-r²SCAN": "over 2.5", "HISS": "over 2.5", "r²SCAN": "over 2.5"}, "Marcus's_barrier_eV": {"HSE06": "over 2.5", "DD-r²SCAN": "over 2.5", "HISS": "over 2.5", "r²SCAN": "over 2.5"}, "emitted_light_eV": {"HSE06": 5.1, "DD-r²SCAN": 6.2, "HISS": 5.8, "r²SCAN": 4.31}, "its_width_at_0_K_eV": {"HSE06": 0.7, "DD-r²SCAN": 0.73, "r²SCAN": 0.67}, "doubts_on_the_cross_section": "In HSE06 the capture releases over three times its relaxation energy, where one vibration gives far too little, and other routes usually take over. The coupling along the line is very weak, as it is where symmetry forbids it, so other vibrations, or a band just past the edge, may carry the capture.", "direct_multiphonon_cross_section_at_300_K_cm²": {"HSE06": "under 1e-24", "DD-r²SCAN": "under 1e-24", "HISS": "under 1e-24", "r²SCAN": "under 1e-24"}, "in_HSE06": {"coupling_eV_per_u½Å": 0.0, "coupling_taken_at": "Hf_Mg(0)", "Sommerfeld_factor_at_300_K": 1.0}}, "agreement_between_methods": {"the_level_lies": {"in the gap's upper half": "HSE06, DD-r²SCAN, HISS and r²SCAN"}, "the_lower_barrier_on_the_curves_is": {"the electron's": "HSE06, DD-r²SCAN, HISS and r²SCAN"}, "the_electron's_capture_is": {"not inverted": "HSE06, DD-r²SCAN, HISS and r²SCAN"}, "the_hole's_capture_is": {"inverted": "HSE06, DD-r²SCAN, HISS and r²SCAN"}, "range_of_λ_among_the_hybrids_as_percent_of_its_mean": 5}, "atoms_in_HSE06": {"orbital_that_takes_the_carrier": "By Löwdin's projections at x = 0.5 and one k-point, which can make like atoms differ, it has 82% on Hf1 (mostly d), and 0% on the half of the atoms that is furthest from the defect.", "bonds_and_near_distances_that_change_most_Å_from_+1_to_0": ["O1–Mg1 2.142 → 2.033", "Mg2–O2 2.142 → 2.033", "O1–Hf1 2.088 → 2.196", "O2–Hf1 2.088 → 2.196", "O4–Hf1 2.178 → 2.258", "O5–Hf1 2.178 → 2.258"], "columns": "atom | place at x = 0, in Å from the defect's middle | move to x = 1, in Å | moments at x = 0 and 1, in μB | Bader charges likewise", "nearest_atoms": ["Hf1 | 0.00 0.00 0.00 | 0.00 0.00 0.00 | 0.65 1.20 | 2.12 1.56", "O1 | 0.00 -2.09 0.00 | 0.00 -0.11 0.00 | 0.00 0.05 | -1.64 -1.70", "O2 | 0.00 2.09 0.00 | 0.00 0.11 0.00 | 0.00 0.05 | -1.65 -1.70", "O3 | 0.00 0.00 2.18 | 0.07 0.00 0.02 | 0.05 0.06 | -1.68 -1.70", "O4 | 2.18 0.00 0.00 | 0.08 0.00 0.07 | 0.05 0.08 | -1.68 -1.72", "O5 | -2.18 0.00 0.00 | -0.08 0.00 -0.07 | 0.05 0.08 | -1.68 -1.72", "O6 | 0.00 0.00 -2.18 | -0.07 0.00 -0.02 | 0.05 0.06 | -1.68 -1.70", "Mg1 | 0.00 -4.23 0.00 | 0.00 0.00 0.00 | 0.00 0.00 | 1.74 1.74", "Mg2 | 0.00 4.23 0.00 | 0.00 0.00 0.00 | 0.00 0.00 | 1.74 1.74"]}, "curves_in_HSE06": {"columns": "x | Q in u½Å | the cell's energy in eV above its own minimum, of Hf_Mg(+1) | of Hf_Mg(0). Brackets mark a point that the curve leaves out, as one charge's electrons are changing their state there or before it, and a dash one that wasn't obtained.", "points": ["-1.89 | -2.45 | 2.625 | –", "-1.30 | -1.69 | 1.348 | (1.832)", "-0.84 | -1.09 | 0.595 | (0.975)", "-0.41 | -0.53 | 0.141 | (0.504)", "0.00 | 0.00 | 0.000 | (0.347)", "0.25 | 0.33 | 0.053 | (0.365)", "0.50 | 0.65 | 0.211 | 0.208", "0.75 | 0.98 | 0.473 | 0.052", "1.00 | 1.30 | 0.838 | 0.000", "1.41 | 1.83 | (1.612) | 0.142", "1.84 | 2.39 | – | 0.602", "2.27 | 2.95 | – | 1.403", "2.73 | 3.55 | – | 2.604"]}, "host_crystal": {"primitive_cell_Å": ["2.1019 -2.1019 0.0000", "-2.1019 0.0000 -2.1019", "2.1019 2.1019 0.0000"], "supercell_matrix": [[1, 4, 5], [-1, -2, 3], [3, -2, -1]], "nearest_image_Å": 12.6, "means_over_directions_in_r²SCAN": {"optical_permittivity": 3.01, "static_permittivity": 9.8, "mean_longitudinal_optical_phonon_meV": 89}, "masses_of_one_band_and_valley_in_HSE06": {"electron": {"density_of_states": 0.36, "harmonic_mean": 0.36}, "hole": {"density_of_states": 2.3, "harmonic_mean": 0.86}}}, "notes_on_the_results": {"notes_with_values_in_HSE06_unless_they_name_another_method": ["In HISS the carrier changes its orbital on the defect between the minima. The curves keep to one orbital, so barriers beyond that change are less sure.", "In r²SCAN a second electron changes its orbital between the two states, so a real capture probably passes through an excited state."]}, "run_times": ["HSE06 relaxation and search for lower electronic states in our DFT code, 3 runs (160 atoms): 36 to 54 s each on one H100.", "HSE06 in our DFT code: both charges' relaxations, the points of both curves, and the searches for lower electronic states (160 atoms): 245 s on one H100.", "HSE06 relaxation of the perfect supercell, and band edges in the primitive cell, in our DFT code (160 atoms): 14 s on one H200.", "HSE06 electron–phonon couplings with the band edges in our DFT code (160 atoms): 89 s on one H100.", "DD-r²SCAN in our DFT code: both charges' relaxations, the points of both curves, and the searches for lower electronic states (160 atoms): 408 s on one H100.", "DD-r²SCAN relaxation of the perfect supercell, and band edges in the primitive cell, in our DFT code (160 atoms): 20 s on one H200.", "HISS in our DFT code: both charges' relaxations, the points of both curves, and the searches for lower electronic states (160 atoms): 364 s on one H100.", "HISS relaxation of the perfect supercell, and band edges in the primitive cell, in our DFT code (160 atoms): 35 s on one H200.", "r²SCAN in our DFT code: both charges' relaxations, the points of both curves, and the searches for lower electronic states (160 atoms): 1,512 s on 32 vCPUs (AMD EPYC 9755).", "r²SCAN relaxation of the perfect supercell, and band edges in the primitive cell, in our DFT code (160 atoms): 13 s on 32 vCPUs (AMD EPYC)."]}